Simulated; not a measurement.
{"what": "The least recoil energy that knocks In off a surface, as in sputtering and in the ion step of plasma atomic layer etching", "surface": "InP(100)-(2×2), ending in P dimers with one H each", "kick": "It's given to the In atom, along the outward normal.", "series": "Other records change the material, its ending, the modifier, its coverage, the kicked atoms or the angle.", "method": "Born–Oppenheimer molecular dynamics in plane-wave PAW DFT, with r²SCAN in VASP, a cutoff of 400 eV and no dipole correction. It has a shifted 2×2 mesh, Gaussian smearing of 0.08 eV, whose free energy it follows, and the PAW files H, In_d and P.", "search": "The kicked atoms are given one common velocity, and the rest start still, at 0 K. Velocity Verlet moves them on VASP's forces, with no thermostat and a time step that keeps each move under about 0.1 Å. As bonds stretch, the electrons are solved again from spin-polarised starts, and a lower state is taken. A trial near the threshold then goes back to about where that state became the lower. The energy that it still gains is added to the outward motion of the kicked atoms and their ligands. A trial ends once the leading atom has turned back, or has come clear, with whatever it carries, by 2.5 Å more than the covalent radii's sum and at least 4 Å, or by 0.8 Å less once it's over the whole slab and pulled by under 0.2 eV/Å. One that does neither in 1.6 ps or 700 steps, or that nears the slab's next image, counts as not leaving. One that is clear counts as leaving if it has energy to spare. That is its kinetic energy along the normal, less the binding that remains and the numerical drift of the total energy, of which a hot molecule, or one with atoms that weren't kicked, is charged only its rise's share. The binding comes from the slab and the fragment calculated apart, each neutral and as it stands. Kicks are tried until one that takes it off and one that doesn't lie within 6%. That assumes that a stronger kick never does less, which can fail where the atom runs into others or can take them with it. Where that seemed likely, a weaker kick was tried too.", "limits": "This is one site and one direction, and counts only the first flight. What leaves is taken to be neutral, and the electrons stay in their lowest state that was found. Their total spin is free to change, which a real flight may be too quick for, and would then cost more. There are no vibrations, which would spread the threshold, and no spin–orbit coupling, which would lower it for a heavy open-shell atom. It isn't the ion energy at which sputtering begins, since an ion passes on only part of its energy, and that has to be turned outwards.", "check_against_measurements": "Three thresholds in r²SCAN were checked against electron-beam damage. A threshold's largest part is the energy to free an atom, which was checked by 24 elements' cohesive energies, without zero-point or spin–orbit terms. In r²SCAN those are a mean of 0.36 eV (6%) off, and the differences between elements 0.51 eV (25%), of which 94% have the right sign. The three thresholds meet the marks that were set beforehand, and those differences miss theirs, of 20%. Neither check has a surface of this sort, so it's unchecked.", "slab": "In₃₂H₈P₄₀, over 139 Å². The slab was cut from the bulk crystal, with 9 atomic layers and a back of P dimers with one H each, which fills its bands. The lowest 4 layers and their H are held. Its lattice is r²SCAN+rVV10's, from our DFT code. Its free atoms were relaxed in r²SCAN in VASP, to a largest force of 0.03 eV/Å.", "threshold_in_r²SCAN": {"eV": 8.19, "between_eV": [7.893, 8.327], "found": "where the spare energy vanishes, by interpolation", "the_In_leaves_just_above_it_as": "In", "ratio_to_the_frozen_removal_energy": 1.26}, "the_kicked_atoms": {"about": "In r²SCAN, before the kick. Bonds are judged by distance, up to 1.25 times the covalent radii's sum, but none is counted between a compound's cations, and only one for an H on a non-metal. Bader's charges scatter by about 0.1 e between like atoms.", "kicked_mass_Da": 114.8, "depth_of_the_In_under_the_highest_atom_Å": 2.48, "bonds_to_the_rest_Å": {"In–P": [2.53, 2.56, 2.6, 2.64]}, "in_the_way": "Going straight, a kicked In would pass 2.07 Å from P 69. They're 2.56 Å apart at rest, and their covalent radii sum to 2.49. So it probably has to squeeze past, and the threshold may not be a measure of its bonds alone.", "Bader_charges_e": {"the_kicked_In": 0.89, "mean_of_the_atoms_that_hold_it": {"P": -0.57}}, "the_slab's_gap_on_these_k_points_eV": 1.34}, "frozen_removal_energy": {"about": "The energy to take the kicked atoms far away with every atom frozen, theirs and the slab's, as single points on the r²SCAN structure. The slab and the free atoms are each neutral, and each the lowest that a few starting spins led to. The other methods start from r²SCAN's electronic states, and only rVV10 has long-range dispersion. Nothing relaxes, so it's more than a desorption energy.", "eV": {"r²SCAN": 6.48, "r²SCAN+rVV10": 6.73, "PBEsol": 6.61, "RPBE": 5.37, "HSE06": 6.74}, "the_methods": "agree that it costs energy", "spread_eV": 1.37, "spread_%_of_r²SCAN's": 21.1, "moments_in_r²SCAN_μB": {"free In": 1, "the slab that is left": 1.86}, "note": "A level of the slab's is partly filled, by the smearing or at only some k-points, so its moment isn't an isolated vacancy's."}, "trials_in_r²SCAN": [{"kick_eV": 7.893, "outcome": "In comes clear, but would fall back", "after_fs": 377, "steps_calculated": 198, "highest_rise_Å": 6.7, "kinetic_energy_along_the_normal_eV": 0.39, "binding_that_remains_eV": 0.64, "spare_eV": -0.32, "gained_by_changes_of_spin_state_eV": 0.03, "drift_of_the_total_energy_%_of_the_kick": 0.9}, {"kick_eV": 8.327, "outcome": "In leaves", "after_fs": 307, "steps_calculated": 158, "highest_rise_Å": 6.43, "kinetic_energy_along_the_normal_eV": 0.85, "binding_that_remains_eV": 0.65, "spare_eV": 0.15, "gained_by_changes_of_spin_state_eV": 0.03, "drift_of_the_total_energy_%_of_the_kick": 0.6}, {"kick_eV": 8.785, "outcome": "In leaves", "after_fs": 276, "steps_calculated": 126, "highest_rise_Å": 6.39, "kinetic_energy_along_the_normal_eV": 1.22, "binding_that_remains_eV": 0.62, "spare_eV": 0.54, "gained_by_changes_of_spin_state_eV": 0.01, "drift_of_the_total_energy_%_of_the_kick": 0.7}, {"kick_eV": 9.375, "outcome": "In leaves", "after_fs": 256, "steps_calculated": 117, "highest_rise_Å": 6.47, "kinetic_energy_along_the_normal_eV": 1.76, "binding_that_remains_eV": 0.59, "spare_eV": 1.09, "gained_by_changes_of_spin_state_eV": 0.01, "drift_of_the_total_energy_%_of_the_kick": 0.8}], "the_slowest_flight_that_left": {"about": "In r²SCAN, after the kick of 8.327 eV. The rise, the kinetic energy and the pull are along the normal, for the centre of mass of the kicked atoms with any ligands that hung on them, less any that have broken away. Their moment is that within the PAW spheres, which hold only part of it.", "columns": ["fs", "rise_Å", "kinetic_energy_eV", "the_cell's_potential_energy_eV", "pull_back_eV_per_Å", "moment_μB"], "rows": [[13.99, 0.51, 7.44, 0.8, 3.03, 0.0], [29.39, 1.03, 5.84, 1.72, 2.77, 0.0], [46.99, 1.55, 4.67, 2.4, 1.82, 0.0], [64.59, 2.02, 3.93, 3.15, 1.31, 0.0], [84.39, 2.51, 3.45, 3.7, 0.71, 0.0], [106.39, 3.03, 3.16, 4.14, 0.46, 0.0], [128.39, 3.52, 2.89, 4.64, 0.6, 0.0], [152.59, 4.04, 2.54, 5.03, 0.72, 0.0], [176.79, 4.52, 2.15, 5.54, 0.87, 0.0], [205.39, 5.03, 1.68, 5.84, 0.92, 0.0], [236.19, 5.52, 1.27, 6.0, 0.79, 0.0], [273.59, 6.02, 0.97, 6.16, 0.42, 0.1]], "hardest_pull_eV_per_Å": 3.26, "at_a_rise_of_Å": 0.74, "as_In_comes_clear": {"angle_from_the_normal_deg": 21, "kinetic_energy_of_its_sideways_motion_eV": 0.13, "kinetic_energy_of_the_slab_eV": 0.7, "largest_move_of_an_atom_of_the_slab_Å": 1.64}}, "least_energy_of_a_particle_that_could_give_the_kick": {"about": "By the kinematics of one elastic head-on collision, from the r²SCAN threshold. They hold only for one direct hit from behind the atom, as by an electron that has crossed a thin foil, and aren't thresholds for a plasma's ions.", "an_ion_eV": {"He": 62.9, "Ne": 16.1, "Ar": 10.7, "Kr": 8.39, "Xe": 8.23}, "an_electron_keV": 325.0}, "tests_of_the_method": {"The frozen removal energy in r²SCAN on a Γ-centred 3×3 mesh": {"eV": 6.5, "difference_eV": 0.02, "difference_%": 0.3}}, "structure": {"about": "In Å, with atoms counted from 0.", "cell": [[11.772, 0.0, 0.0], [0.0, 11.772, 0.0], [0.0, 0.0, 27.9]], "symbols": ["P", "P", "P", "P", "P", "P", "P", "P", "In", "In", "In", "In", "In", "In", "In", "In", "P", "P", "P", "P", "P", "P", "P", "P", "In", "In", "In", "In", "In", "In", "In", "In", "P", "P", "P", "P", "P", "P", "P", "P", "In", "In", "In", "In", "In", "In", "In", "In", "P", "P", "P", "P", "P", "P", "P", "P", "In", "In", "In", "In", "In", "In", "In", "In", "P", "P", "P", "P", "P", "P", "P", "P", "H", "H", "H", "H", "H", "H", "H", "H"], "positions": [[9.548, 3.659, 3.342], [2.102, 7.97, 2.992], [11.052, 11.055, 3.342], [0.841, 0.858, 2.992], [5.166, 5.169, 3.342], [6.727, 6.744, 2.992], [3.662, 9.545, 3.342], [7.988, 2.084, 2.992], [8.619, 5.86, 4.502], [0.21, 8.854, 4.502], [8.865, 0.208, 4.516], [11.735, 2.735, 4.516], [2.979, 6.094, 4.516], [5.849, 8.621, 4.516], [2.733, 11.746, 4.502], [6.096, 2.969, 4.502], [1.472, 4.414, 5.851], [4.414, 7.357, 6.177], [1.472, 10.3, 6.14], [4.414, 1.472, 5.81], [7.357, 4.414, 6.14], [10.3, 7.357, 5.81], [7.357, 10.3, 5.851], [10.3, 1.472, 6.177], [0.0, 5.886, 7.48], [2.943, 8.829, 7.48], [0.0, 0.0, 7.48], [2.943, 2.943, 7.48], [5.886, 5.886, 7.48], [8.829, 8.829, 7.48], [5.886, 0.0, 7.48], [8.829, 2.943, 7.48], [4.47, 4.342, 8.946], [7.429, 7.301, 8.957], [4.359, 10.372, 8.946], [7.285, 1.527, 8.957], [10.245, 4.486, 8.946], [1.4, 7.412, 8.957], [10.356, 10.228, 8.946], [1.543, 1.416, 8.957], [2.936, 5.866, 10.243], [5.892, 8.847, 10.242], [2.969, 0.004, 10.593], [5.86, 2.938, 10.593], [8.856, 5.89, 10.592], [11.746, 8.824, 10.593], [8.822, 11.753, 10.242], [0.007, 2.962, 10.243], [7.358, 4.414, 12.137], [10.301, 7.357, 12.187], [7.357, 10.3, 11.656], [10.299, 1.472, 11.609], [1.472, 4.414, 11.658], [4.414, 7.357, 11.61], [1.472, 10.299, 12.138], [4.414, 1.471, 12.186], [5.815, 6.139, 13.339], [8.573, 8.897, 13.377], [6.141, 11.703, 13.376], [8.9, 2.689, 13.34], [0.256, 5.818, 13.378], [3.014, 8.573, 13.341], [11.7, 0.254, 13.337], [2.688, 3.01, 13.379], [11.051, 3.653, 14.529], [2.114, 6.735, 14.889], [9.55, 11.061, 14.527], [0.83, 2.09, 14.887], [3.666, 5.173, 14.53], [6.716, 7.977, 14.887], [5.164, 9.539, 14.529], [7.998, 0.85, 14.886], [9.888, 3.954, 2.0], [10.712, 10.761, 2.0], [4.827, 4.875, 2.0], [4.002, 9.84, 2.0], [10.703, 3.967, 15.86], [9.896, 10.745, 15.858], [4.015, 4.857, 15.86], [4.816, 9.854, 15.86]], "held_atoms": [0, 1, 2, 3, 4, 5, 6, 7, 8, 9, 10, 11, 12, 13, 14, 15, 16, 17, 18, 19, 20, 21, 22, 23, 24, 25, 26, 27, 28, 29, 30, 31, 72, 73, 74, 75], "kicked_atoms": [57], "direction_of_the_kick": [0, 0, 1], "moves_of_over_0.2_Å_by_the_end_of_the_trial_at_8.327_eV": {"In 46": [0.03, -0.11, 0.18], "P 50": [0.15, -0.2, 0.34], "P 51": [-0.1, 0.02, 0.19], "P 52": [0.14, -0.14, -0.13], "P 54": [-0.23, 0.12, 0.09], "In 57": [-0.02, 0.51, 6.43], "In 58": [0.32, 0.31, -0.02], "In 59": [-0.12, 0.13, 0.2], "In 60": [0.02, -0.15, -0.26], "In 61": [-0.38, 0.0, -0.04], "In 62": [-0.35, -0.09, 0.33], "P 65": [-0.02, -0.19, -0.13], "P 66": [0.13, 0.31, 0.87], "P 69": [-0.39, -0.38, 0.42], "P 70": [-0.04, -0.35, 0.56], "P 71": [0.01, 0.12, 0.27], "H 76": [0.2, 0.19, -0.03], "H 77": [0.44, 1.53, 0.43], "H 79": [0.23, -0.21, 0.58]}}, "run_times": ["r²SCAN relaxation in VASP (80 atoms): 787 s on 32 vCPUs (Intel Xeon).", "single point in VASP (r²SCAN), 8 runs (79 to 80 atoms): 166 to 1,856 s each on 32 vCPUs (AMD EPYC, Intel Xeon).", "single points of a free atom or molecule in VASP, in several spin states (r²SCAN) (1 atoms): 41 s on 16 vCPUs (Intel Xeon).", "a leg of a r²SCAN trajectory in VASP, 24 runs (80 atoms): 1,456 to 14,516 s each on 32 vCPUs (AMD EPYC, Intel Xeon).", "single points in VASP (r²SCAN, r²SCAN+rVV10, PBEsol, RPBE), 2 runs (79 to 80 atoms): 325 to 934 s each on 32 vCPUs (AMD EPYC, Intel Xeon).", "single points of a free atom or molecule in VASP, in several spin states (r²SCAN, r²SCAN+rVV10, PBEsol, RPBE) (1 atoms): 55 s on 16 vCPUs (AMD EPYC).", "r²SCAN single point in VASP, with Bader's charges by critic2 (80 atoms): 295 s on 32 vCPUs (AMD EPYC).", "single points in VASP (r²SCAN, HSE06), 2 runs (79 to 80 atoms): 3,793 to 10,312 s each on 32 vCPUs (AMD EPYC).", "single points of a free atom or molecule in VASP, in several spin states (r²SCAN, HSE06) (1 atoms): 49 s on 16 vCPUs (Intel Xeon)."]}